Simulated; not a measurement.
{"formula": "LiBaUN3", "space_group": "P2_1/m", "property": "effective masses", "method": {"name": "r²SCAN without spin–orbit coupling or phonons, as the bare bands' conductivity masses, averaged over each edge's carriers at 300 K", "program": "The DFT code and BoltzTraP2 26.3.1"}, "notes": ["A carrier's mass is the harmonic mean over directions.", "The distance to the next band is the least at one k-point, among the states within 0.1 eV of the edge.", "In reality an actinide's 5f bands are much changed by spin–orbit coupling and by correlation, which are left out, so the figures for any edge that is made of them are only a rough guide.", "Coordinates of k are in the reciprocal axes of the conventional cell.", "The remaining notes are on the crystal's structure and ground state.", "In our tests against measurement, r²SCAN bound U₂N₃ too strongly, by 0.12 to 0.15 eV per atom, though it had UN's formation energy right.", "The gap in r²SCAN is typically 20 to 30% too narrow, by our tests.", "With spin–orbit coupling a gap in r²SCAN is usually too narrow, so it needn't be nearer the real one than the gap without."], "caution": "Some of these results are doubtful; see the notes after them.", "structure": {"cell": {"a": 7.413, "b": 3.633, "c": 7.481, "beta": 107.86}, "sites": [["Li", "2e", 0.0922, 0.25, 0.0731], ["Ba", "2e", 0.7529, 0.25, 0.2095], ["U", "2e", 0.6587, 0.25, 0.6812], ["N", "2e", 0.3676, 0.25, 0.1514], ["N", "2e", 0.3701, 0.25, 0.5406], ["N", "2e", 0.9366, 0.25, 0.8028]], "relaxed_in": "r²SCAN", "starting_structure": "a calculated one from the Alexandria database"}, "values": {"electron_mass_mₑ": 6.5, "electron_masses_by_direction_mₑ": {"along b": 2.7, "at 2° from [10−1]": 16, "at 2° from [101]": 37}, "electron_density_of_states_mass_mₑ": 7.6, "effective_density_of_conduction_states_at_300_K_per_cm3": 5.2e+20, "conduction_bottom_at": "zone-boundary point k = (0.5, 0, −0.5)", "distance_to_the_next_conduction_band_eV": 0.07, "hole_mass_mₑ": 1.9, "hole_masses_by_direction_mₑ": {"at 9° from [101]": 0.98, "at 8° from [10−1]": 3.0, "along b": 4.3}, "hole_density_of_states_mass_mₑ": 2.9, "effective_density_of_valence_states_at_300_K_per_cm3": 1.2e+20, "valence_top_at": "zone-boundary point k = (0.5, 0, −0.5)", "distance_to_the_next_valence_band_eV": 0.32}, "ground_state": {"method": "r²SCAN", "program": "dft", "energy_above_hull_meV_per_atom": 61, "magnetic_order": "none"}, "notes_on_the_results": {"notes": ["HSE06 puts the conduction bottom near k = (0.4, 0, −0.1), so the electrons' masses may differ from these.", "The gap of these bands, 1.15 eV, is well under HSE06's with spin–orbit coupling, 2.20, so their edges may be other states than the real ones, or have other shapes.", "The remaining notes are on the crystal's structure and ground state.", "The crystal lies 61 meV per atom above another structure of this formula, one from our own calculations in space group Cmcm."], "on_the_method": {"known_error": "We have no test on bands as narrow as its electrons', whose masses depend strongly on the functional, and whose real carriers often hop as small polarons."}}, "run_times": {"this_property": ["r²SCAN single point with band energies, 5 runs (12 atoms, 48 k-points): from 7 s (bands at 258 k-points) to 12 s (bands at 88 k-points) on 16 vCPUs, summing to 45 s.", "r²SCAN single point with band energies (12 atoms, 48 k-points, bands at 1 k-point): 5 s on 4 vCPUs (AMD EPYC).", "BoltzTraP2, band interpolation and Boltzmann transport (12 atoms, 6 bands, 594 irreducible k-points): 6 s on 4 vCPUs (AMD EPYC).", "Together these used 13 vCPU-minutes."]}}